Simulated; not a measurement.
{"formula": "HgCl", "space_group": "I4/mmm", "property": "relaxed structure and ground state", "method": {"name": "revPBE+D3", "program": "dft", "in_general": "The crystal is relaxed with density functional theory in a plane-wave PAW code, using revPBE+D3, with spin. That is revPBE, a GGA functional, with the D3(BJ) correction for dispersion forces. DFT starts from a learned potential's guess (PET-MAD or PET-OMat) where that lies near the starting structure, and from the starting structure too where the guess goes far. A few collinear magnetic orders are tried wherever a moment survives, and the relaxation keeps the starting symmetry unless such an order lowers it. All this is at 0 K, for perfectly ordered crystals, without zero-point energy, spin–orbit coupling or a Hubbard U."}, "values": {"volume_Å3_per_atom": 27.58, "density_g_per_cm3": 7.1, "formation_energy_eV_per_atom": -0.632, "band_gap_eV": 2.36, "least_direct_gap_eV": 3.06, "magnetic_order": "none"}, "structure": {"cell": {"a": 4.474, "c": 11.024}, "sites": [["Hg", "4e", 0, 0, 0.1171], ["Cl", "4e", 0, 0, 0.3407]], "relaxed_in": "revPBE+D3", "starting_structure": "a measured one from the Crystallography Open Database", "before_relaxation": {"space_group": "I4/mmm", "cell": {"a": 4.479, "c": 10.905}, "sites": [["Hg", "4e", 0, 0, 0.119], ["Cl", "4e", 0, 0, 0.3356]]}}, "measured": ["Measured at an unlisted temperature: a = 4.479 Å and c = 10.905 Å (Calos et al., Zeitschrift für Kristallographie 187, 305, 1989; COD 9008395). The relaxed volume is 0.9% larger. In the measured cell, the relaxed fractional coordinates put every atom within 0.06 Å of its measured place."], "notes_on_the_results": {"notes": ["Relaxed HgCl: space group I4/mmm, 4 atoms in the primitive cell, 27.58 Å³ per atom, 7.10 g/cm³", "Neighbours: Hg has 5 Cl (1 at 2.46 and 4 at 3.20 Å) and 1 Hg at 2.58 Å. Cl has 5 Hg (1 at 2.46 and 4 at 3.20 Å).", "The strongest bonds, judged by their lengths, form separate Hg₂Cl₂ groups, and the shortest contact between those is Hg–Cl at 3.20 Å.", "Formation energy: −0.632 eV per atom, from bcc Hg (space group Im-3m; revPBE+D3 puts this form 12 meV per atom lower than α-Hg) and Cl₂ molecules.", "Magnetism: no moments survive from a start with parallel spins.", "Band gap (revPBE+D3): 2.36 eV, indirect, from the zone-boundary point k = (0.5, 0, 0.5) to a point near k = (0, 0, 0.7). The least direct gap is 3.06 eV, at a point near k = (0.02, 0.02, 0.79). Here k is in the reciprocal axes of the conventional cell."]}, "run_times": {"this_calculation": ["revPBE+D3 single point (4 atoms, 75 k-points, spin-polarised): 4 s on 4 vCPUs (Intel Xeon).", "revPBE+D3 relaxation, 2 runs (4 atoms): 6 s (400 k-points, 2 steps) and 20 s (75 k-points, 10 steps) on 4 vCPUs (Intel Xeon).", "revPBE+D3 single point with band energies, 3 runs (4 atoms, 75 k-points): from 2 s (bands at 24 k-points) to 14 s (bands at 61 k-points) on 4 vCPUs (Intel Xeon), summing to 22 s.", "s-dftd3, D3 dispersion energies at several volumes (4 atoms): 1 s on 4 vCPUs (AMD EPYC).", "Together these used 3.5 vCPU-minutes."]}}